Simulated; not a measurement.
{"formula": "C8H7ClFNO", "space_group": "Cc", "property": "band gap under pressure", "method": {"name": "r²SCAN+rVV10, from cells of slightly less and more volume with the shape and atoms relaxed, at 0 K", "program": "dft", "known_error": "In our tests of r²SCAN on nine mostly stiff crystals without moments, the gap's dE/d ln V was on average 1.0 eV from the measured one and its dE/dP 7 meV per GPa, though a soft crystal's error per GPa can be many times that."}, "notes": ["Its molecules, chains or layers are only weakly bound to one another, so the modulus, and any slope per GPa, is rough.", "The remaining notes are on the crystal's structure and ground state.", "In a crystal of molecules, the gap in r²SCAN+rVV10 was typically 35 to 45% narrower than by G₀W₀ in our tests."], "caution": "Some of these results are doubtful; see the notes after them.", "values": {"gap_slope_with_pressure_meV_per_GPa": -77.7, "gap_slope_with_log_volume_eV": 1.01, "least_direct_gap_slope_with_log_volume_eV": 0.72, "hydrostatic_bulk_modulus_GPa": 13.1}, "structure": {"cell": {"a": 4.595, "b": 20.03, "c": 8.528, "beta": 94.88}, "sites": [["C", "4a", 0, 0.0221, 0], ["C", "4a", 0.0283, 0.1215, 0.8502], ["C", "4a", 0.0849, 0.2586, 0.5021], ["C", "4a", 0.1837, 0.1987, 0.4104], ["C", "4a", 0.2252, 0.043, 0.1064], ["C", "4a", 0.2608, 0.1435, 0.9537], ["C", "4a", 0.3575, 0.1043, 0.0833], ["C", "4a", 0.3959, 0.4393, 0.3732], ["H", "4a", 0.0379, 0.3794, 0.6634], ["H", "4a", -0.0017, 0.166, 0.3781], ["H", "4a", 0.2765, 0.2148, 0.3031], ["H", "4a", 0.2177, 0.457, 0.2929], ["H", "4a", 0.2973, 0.0115, 0.2053], ["H", "4a", 0.3298, 0.2213, 0.8032], ["H", "4a", 0.4544, 0.3479, 0.2496], ["O", "4a", 0.1711, 0.2704, 0.6401], ["N", "4a", 0.3925, 0.2037, 0.9139], ["Cl", "4a", 0.4532, 0.1506, 0.5204], ["F", "4a", 0.3764, 0.4617, 0.0187]], "relaxed_in": "r²SCAN+rVV10", "starting_structure": "a measured one from the Crystallography Open Database"}, "ground_state": {"method": "r²SCAN+rVV10", "program": "dft", "energy_above_hull_meV_per_atom": 285, "band_gap_eV": 3.82, "magnetic_order": "none"}, "notes_on_the_results": {"notes": ["With 2% less and more volume (steps of 0.02 in ln V), and the shape and atoms relaxed, the pressure changes by +0.28 and −0.24 GPa, which is a bulk modulus of 13.1 GPa. Each 1% of volume changes a by 0.12%, b by 0.32% and c by 0.60%, and the angles too.", "The r²SCAN+rVV10 gap changes by −21 meV when squeezed and by +20 meV when stretched, so dE/d ln V is 1.01 eV and dE/dP is −77.7 meV per GPa.", "The least direct gap changes by −16 meV when squeezed and by +13 meV when stretched, so its dE/d ln V is 0.72 eV and its dE/dP is −55.3 meV per GPa.", "Its elastic constants didn't settle whether the structure is mechanically stable, and these results are for it with its symmetry kept.", "A slope of under 1 eV in the volume is within the method's error, so even its sign is unsure.", "The remaining notes are on the crystal's structure and ground state.", "Its volume ends 7% smaller than in the measured structure from which it began. The calculation leaves out thermal and zero-point expansion."]}, "run_times": {"this_property": ["r²SCAN+rVV10 relaxation in a fixed cell, 9 runs (38 atoms, 108 k-points): from 25 s (1 step) to 80 s (10 steps) on 16 vCPUs, summing to 8.1 min.", "r²SCAN+rVV10 single point with band energies, 3 runs (38 atoms, 36 k-points): from 13 s (bands at 43 k-points) to 28 s (bands at 46 k-points) on 16 vCPUs (Intel Xeon), summing to 55 s.", "Together these used 2.4 vCPU-hours."]}}